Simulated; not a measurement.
{"formula": "Cs4ZnGe2O7", "space_group": "P-1", "property": "refractive index and optical absorption", "method": {"name": "r²SCAN by independent particles, moved to HSE06's gap, without excitons, local fields, phonons or spin–orbit coupling", "program": "dft", "known_error": "In our tests on 54 crystals with direct gaps over 1.2 eV, it missed the refractive index measured below the gap by 3% on average, while Abbe numbers were about a quarter too high, and absorption near the edge was often only half the measured."}, "notes": ["The remaining notes are on the crystal's structure and ground state.", "The gap in r²SCAN is typically 20 to 30% too narrow, by our tests."], "structure": {"cell": {"a": 6.672, "b": 7.624, "c": 7.585, "alpha": 114.66, "beta": 107.75, "gamma": 100.6}, "sites": [["Cs", "2i", 0.1835, 0.7742, 0.4174], ["Cs", "2i", 0.4359, 0.7225, 0.9554], ["Zn", "1a", 0, 0, 0], ["Ge", "2i", 0.2774, 0.2718, 0.4185], ["O", "1h", 0.5, 0.5, 0.5], ["O", "2i", 0.0163, 0.2579, 0.2505], ["O", "2i", 0.2941, 0.2599, 0.6436], ["O", "2i", 0.3028, 0.0582, 0.2193]], "relaxed_in": "r²SCAN", "starting_structure": "a calculated one from the Open Quantum Materials Database"}, "values": {"refractive_index_at_long_wavelengths": 1.67, "electronic_permittivity": 2.8, "refractive_index_at_589_nm": 1.7, "refractive_index_at_589_nm_by_polarisation": {"at 6° from b": 1.68, "at 14° from a": 1.69, "at 42° from c": 1.72}, "birefringence_at_long_wavelengths": 0.036, "birefringence_at_589_nm": 0.039, "abbe_number": 42, "onset_of_direct_absorption_at_1_per_μm_eV": 4.92, "onset_above_band_gap_eV": 0.91, "onset_of_direct_absorption_at_10_per_μm_eV": 5.91, "direct_absorption_at_589_nm_per_μm": 0, "efficiency_of_an_ideal_solar_cell_0.5_μm_thick_by_direct_absorption_percent": 0.0}, "ground_state": {"method": "r²SCAN", "program": "dft", "energy_above_hull_meV_per_atom": 50, "magnetic_order": "none"}, "notes_on_the_results": {"notes": ["Every transition is moved up by 1.08 eV, which makes the least direct gap 4.17 eV, as in HSE06. The band gap in HSE06 is 4.02 eV, and without phonons nothing is absorbed between the two.", "The transition across r²SCAN's least direct gap, at Γ, is forbidden or nearly so: its Kane energy 2|p|²/m is under 0.01 eV. The first transition at that point whose mean Kane energy is 1 eV or more lies 1.37 eV higher.", "Direct absorption that is under 1 per μm, but can still matter in a thick piece, begins at the least direct gap of 4.17 eV.", "Some polarisation reaches 1 per μm at 4.79 eV, and at 5.52 eV all of them do, a spread of 0.72 eV. The first polarisation lies at 57° from a and the last at 18° from c, 74° apart.", "Up to 11 eV, the mean ε₂, smoothed by 0.1 eV, has a peak of 2.3 at 8.1 eV.", "The onsets share the error of HSE06's gap. In our tests on crystals other than halides to which it gave 4 to 6 eV, HSE06 missed 14 measured band gaps by 0.4 eV on average, nearly always too narrow, and 28 edges of absorption by as much, either way."]}, "run_times": {"this_property": ["HSE06 single point with band energies (14 atoms, 36 k-points, bands at 7 k-points): 44 s on 16 vCPUs (Intel Xeon).", "r²SCAN single point with independent-particle optics (14 atoms, 64 k-points, 118 bands, k·p interpolation between the k-points): 1.7 min on 4 vCPUs (Intel Xeon).", "r²SCAN single point with independent-particle optics (14 atoms, 64 k-points, 1 k-point for the optics, 27 empty bands): 51 s on 4 vCPUs (Intel Xeon).", "Together these used 22 vCPU-minutes."]}}